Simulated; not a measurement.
{"formula": "Mg4TeSe3", "space_group": "R3m", "property": "a calculation that gave no result", "of": {"calculation": "a switching path"}, "method": {"name": "a switching path, for the crystal as relaxed in r²SCAN+rVV10", "program": "The DFT code for the ground state"}, "notes": ["The remaining notes are on the crystal's structure and ground state.", "The gap in r²SCAN+rVV10 is typically 20 to 30% too narrow, by our tests.", "With spin–orbit coupling a gap in r²SCAN+rVV10 is usually too narrow, so it needn't be nearer the real one than the gap without."], "structure": {"cell": {"a": 4.278, "c": 42.023}, "sites": [["Mg", "3a", 0, 0, 0], ["Mg", "3a", 0, 0, 0.2403], ["Mg", "3a", 0, 0, 0.4936], ["Mg", "3a", 0, 0, 0.7467], ["Te", "3a", 0, 0, 0.3065], ["Se", "3a", 0, 0, 0.0611], ["Se", "3a", 0, 0, 0.5547], ["Se", "3a", 0, 0, 0.8078]], "relaxed_in": "r²SCAN+rVV10", "starting_structure": "a calculated one, made by putting other elements into a structure from the Materials Project or the Crystallography Open Database and relaxing it with the learned potential PET-OMat"}, "ground_state": {"method": "r²SCAN+rVV10", "program": "dft", "energy_above_hull_meV_per_atom": 37, "magnetic_order": "none"}, "notes_on_the_results": {"notes": ["The polarisation would be the change from a reference, a non-polar structure halfway to the reversed crystal, and each one that DFT was given couldn't be relaxed, or changed too far as it relaxed. The search found only far references, which take a large shear, or a shift of over 1.2 Å for some atom or 0.56 Å as a root mean square. A real crystal may well not switch by so long a route. Of four far references that were found, DFT was given only the nearest two."]}, "run_times": {"this_calculation": ["The learned potential PET-OMat, screening of polarisation-switching paths (8 atoms, 4 paths): 20 s on 4 vCPUs (AMD EPYC).", "r²SCAN+rVV10 relaxation, 4 runs (8 atoms): from 11 s (60 k-points, 3 steps) to 28 s (42 k-points, 13 steps) on 4 vCPUs (AMD EPYC), summing to 78 s.", "r²SCAN+rVV10 relaxation (8 atoms, 240 k-points, 3 steps): 10 s on 16 vCPUs (AMD EPYC).", "r²SCAN+rVV10 single point (8 atoms, 256 k-points): 9 s on 4 vCPUs (AMD EPYC).", "Together these used 9.8 vCPU-minutes."]}}